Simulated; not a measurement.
{"formula": "La3Mg3Ir2Pd", "space_group": "P-62m", "property": "Bader charges", "method": {"name": "r²SCAN, with Bader's analysis of the density", "program": "our DFT code", "known_error": "In our tests on over 100 crystals, our DFT code's and VASP's mean charges of an element differed by 0.01 e in the median, and by about 0.3 e at most, in perchlorates, where our DFT code's match a calculation with all the electrons."}, "notes": ["A Bader charge is not an oxidation state: in a salt it's usually smaller, and in an alloy it also counts how the atoms share the space.", "Our own script averages the atoms' charges, and gives any maximum of the density on a bond between two like atoms of a non-metal or metalloid to those atoms.", "Electrons between the atoms, as in an electride, count as an atom's unless the density has a maximum there.", "The values leave out spin–orbit coupling."], "values": {"mean_charges_e": {"La": 1.31, "Mg": 1.35, "Ir": -2.46, "Pd": -3.05}, "mean_basin_volumes_Å3": {"La": 22.9, "Mg": 8.2, "Ir": 35.6, "Pd": 41.4}}, "structure": {"cell": {"a": 7.586, "c": 4.131}, "sites": [["La", "3f", 0.424, 0, 0], ["Mg", "3g", 0.762, 0, 0.5], ["Ir", "2d", "1/3", "2/3", 0.5], ["Pd", "1a", 0, 0, 0]], "relaxed_in": "r²SCAN", "starting_structure": "a calculated one from the Open Quantum Materials Database"}, "ground_state": {"method": "r²SCAN", "program": "our DFT code", "energy_above_hull_meV_per_atom": 0, "magnetic_order": "none"}, "run_times": {"this_property": ["Our DFT code, r²SCAN single point with Bader charges (9 atoms, 588 k-points): 38 s on 4 vCPUs (AMD EPYC)."]}}